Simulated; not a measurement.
{"formula": "C13H10ClN3O3", "space_group": "P-1", "property": "Bader charges", "method": {"name": "r²SCAN+rVV10, with Bader's analysis of the density", "program": "our DFT code", "known_error": "In our tests on over 100 crystals, our DFT code's and VASP's mean charges of an element differed by 0.01 e in the median, and by about 0.3 e at most, in perchlorates, where our DFT code's match a calculation with all the electrons."}, "notes": ["Sites are numbered by element in the order of the structure's list, and are given only where an element's atoms differ by 0.05 e or more.", "A Bader charge is not an oxidation state: in a salt it's usually smaller, and in an alloy it also counts how the atoms share the space.", "Our own script averages the atoms' charges, and gives any maximum of the density on a bond between two like atoms of a non-metal or metalloid to those atoms.", "The remaining notes are on the crystal's structure and ground state.", "In a crystal of molecules, the gap in r²SCAN+rVV10 was typically 35 to 45% narrower than by G₀W₀ in our tests."], "structure": {"cell": {"a": 5.876, "b": 7.039, "c": 15.655, "alpha": 79.07, "beta": 81.44, "gamma": 64.86}, "sites": [["C", "2i", 0.009, 0.2793, 0.4549], ["C", "2i", 0.0097, 0.2138, 0.8808], ["C", "2i", 0.0437, 0.7888, 0.4514], ["C", "2i", 0.0924, 0.0653, 0.6935], ["C", "2i", 0.1181, 0.4813, 0.8129], ["C", "2i", 0.1487, 0.1158, 0.6056], ["C", "2i", 0.1567, 0.8919, 0.2746], ["C", "2i", 0.2207, 0.9527, 0.1809], ["C", "2i", 0.244, 0.3076, 0.9544], ["C", "2i", 0.2465, 0.4605, 0.8842], ["C", "2i", 0.2916, 0.7527, 0.4201], ["C", "2i", 0.3138, 0.3239, 0.3471], ["C", "2i", 0.3473, 0.8052, 0.332], ["H", "2i", 0.126, 1.0032, 0.0562], ["H", "2i", 0.1116, 0.5976, 0.7555], ["H", "2i", 0.1766, 0.4815, 0.3249], ["H", "2i", 0.2414, -0.0074, 0.7379], ["H", "2i", 0.3416, 0.0812, 0.5802], ["H", "2i", 0.3188, 0.2133, 0.3058], ["H", "2i", 0.3387, 0.2816, 0.0127], ["H", "2i", 0.4395, 0.6803, 0.4648], ["H", "2i", 0.499, 0.3231, 0.3472], ["H", "2i", 0.4598, 0.2264, 0.693], ["O", "2i", 0.1467, 0.6487, 0.5989], ["O", "2i", 0.2483, 0.2566, 0.4366], ["O", "2i", 0.3607, 0.0458, 0.1597], ["N", "2i", -0.0012, 0.3591, 0.8116], ["N", "2i", 0.1132, 0.9165, 0.1168], ["N", "2i", 0.1257, 0.1839, 0.9529], ["Cl", "2i", 0.401, 0.6212, 0.8835]], "relaxed_in": "r²SCAN+rVV10", "starting_structure": "a measured one from the Crystallography Open Database"}, "values": {"mean_charges_e": {"C": 0.49, "H": 0.13, "O": -1.2, "N": -1.3, "Cl": -0.21}, "charges_of_unlike_sites_e": {"C1": 1.63, "C2": 1.65, "C3": -0.02, "C4": -0.01, "C5": 0.63, "C6": -0.01, "C7": -0.02, "C8": 1.48, "C9": 0.62, "C10": 0.06, "C11": -0.01, "C12": 0.39, "C13": -0.02, "H1": 0.51, "H2": 0.13, "H3": 0.09, "H4": 0.07, "H5": 0.09, "H6": 0.05, "H7": 0.12, "H8": 0.1, "H9": 0.08, "H10": 0.08, "O1": -1.23, "O2": -1.16, "O3": -1.21, "N1": -1.28, "N2": -1.34, "N3": -1.28}, "mean_basin_volumes_Å3": {"C": 8.7, "H": 5.4, "O": 16.3, "N": 14.1, "Cl": 28.8}}, "ground_state": {"method": "r²SCAN+rVV10", "program": "our DFT code", "energy_above_hull_meV_per_atom": 272, "magnetic_order": "none"}, "notes_on_the_results": {"notes": ["The remaining notes are on the crystal's structure and ground state.", "Its volume ends 8% smaller than in the measured structure from which it began. The calculation leaves out thermal and zero-point expansion."]}, "run_times": {"this_property": ["Our DFT code, r²SCAN+rVV10 single point with Bader charges (60 atoms, 84 k-points): 31 s on 16 vCPUs (AMD EPYC)."]}}